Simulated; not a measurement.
{"formula": "Ta2Be17", "space_group": "R-3m", "property": "orbital make-up of the electronic states", "method": {"name": "r²SCAN, with Löwdin's projections of the states", "program": "our DFT code", "known_error": "In our tests on 61 crystals, our DFT code and VASP agreed within 0.05 eV on a centre and 1 point on a share nine times in ten, but another choice of orbitals often changes a share by 10 to 60% of itself, and typically moves a centre by 0.1 eV, or by 0.3 for an early metal's d and 0.7 for a metal's p."}, "notes": ["Our DFT code projects the states on free atoms' orbitals, made orthogonal by Löwdin's method, and our own script averages over energy, so counts and shares are approximate.", "A shell's centre is the mean energy of the middle 80% of its filled states, over all its element's atoms, and its marks are the means around their 10% and 90% points. Its count includes its share of the bonds, so a formally empty shell has one too.", "Energies are from the Fermi level, and states are counted down to −17 eV. A shell may have gaps between its marks, so its centre is a mean and needn't be a level. Weight in a distant band can pull a mark far out, and the centre too.", "Densities of states are of both spins, and are converged to about 5%, except beside narrow peaks and in dips. Those at the Fermi level are averaged over about 0.1 eV, so beside a steep edge they take in its tail.", "These states are calculated without spin–orbit coupling, which would split Ta 5d."], "caution": "Some of these results are doubtful; see the notes after them.", "structure": {"cell": {"a": 7.347, "c": 10.687}, "sites": [["Ta", "6c", 0, 0, 0.3408], ["Be", "6c", 0, 0, 0.0991], ["Be", "9d", 0.5, 0, 0.5], ["Be", "18f", 0.2952, 0, 0], ["Be", "18h", 0.1639, 0.8361, 0.489]], "relaxed_in": "r²SCAN", "starting_structure": "a calculated one from the Materials Project"}, "values": {"filled_shells": {"Ta 5d": {"electrons_per_atom": 3.9, "centre_eV": -2.62, "lower_mark_eV": -5.7, "upper_mark_eV": -0.5}}, "states_at_the_fermi_level_per_eV_per_atom": 0.19, "mean_states_per_eV_per_atom_in_ranges_from_the_fermi_level": {"−1.5 to 0 eV": 0.18, "−0.3 to 0 eV": 0.2, "0 to 0.3 eV": 0.16, "0 to 1.5 eV": 0.2}, "shares_at_the_fermi_level_percent": {"Ta 5d": 48, "the rest": 52}, "states_at_the_fermi_level_per_eV_per_atom_of_its_element": {"Ta 5d": 0.86}}, "ground_state": {"method": "r²SCAN", "program": "our DFT code", "energy_above_hull_meV_per_atom": 0, "magnetic_order": "none"}, "notes_on_the_results": {"notes": ["Within 1.5 eV of the Fermi level the density of states, per eV and atom and averaged over about 0.1 eV, is highest (0.29) at +0.85 eV. Within 1.5 eV of the Fermi level it is lowest (0.11) at +0.45 eV.", "The rest of the states lies in shells that aren't named, such as most elements' outer s, or in no orbital, as between the atoms. At the Fermi level it is so large that the named shells are a poor description. Most metals' empty p shells aren't projected on, so their neighbours' counts and shares take in part of that weight."]}, "run_times": {"this_property": ["Our DFT code, r²SCAN single point with density of states (19 atoms, 7×7×7 k-mesh, 12×12×12 k-mesh for the density of states): 10 s on 16 vCPUs (AMD EPYC)."]}}